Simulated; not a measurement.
{"formula": "AgMn2InTe4", "space_group": "I-42m", "property": "relaxed structure and formation energy", "method": {"name": "r²SCAN+rVV10", "program": "dft", "known_error": "On compounds with a large volume per atom in our tests, it missed measured formation enthalpies by 0.06 eV per atom and volumes by 1.7% on average. Its competing phases and elements may have used any of our builds. Put on one zero, their energies agreed within 0.13 meV per atom in nine of ten, but about one magnetic run in fifty ended in another state."}, "notes": ["A learned potential took the relaxation's first steps, and DFT finished it. No distortion of lower symmetry was looked for, except any that an order of spins or orbitals brings, so the crystal may be unstable against one.", "The values with spin–orbit coupling rest on a further run, with no atom moved and the spins started along c. All the others leave it out.", "The hull is built from a list of measured and predicted phases of these elements, in the same method. Most of those were relaxed by a learned potential and then loosely by DFT, which in a few left the potential's cell as it was.", "In our tests the cohesive energies of 22 transition metals missed by 0.4 eV per atom on average, and a compound carries its elements' errors in proportion.", "Our list of phases has no other structure of this formula, so none was compared.", "The relaxed crystal is itself among the listed phases, one from the Materials Project.", "Without a U, the gap in r²SCAN+rVV10 of a compound with moments on an open d shell can be several times too narrow.", "With spin–orbit coupling a gap in r²SCAN+rVV10 is usually too narrow, so it needn't be nearer the real one than the gap without.", "r²SCAN+rVV10 can choose the wrong magnetic order, or give one to a crystal that really has none."], "values": {"formation_energy_eV_per_atom": -0.433, "energy_above_hull_meV_per_atom": 14, "cohesive_energy_eV_per_atom": 3.28, "band_gap_eV": 1.48, "gap_is_direct": false, "least_direct_gap_eV": 1.64, "density_g_per_cm3": 5.46, "volume_Å3_per_atom": 32.02, "magnetic_order": "antiferromagnetic", "kind_of_order_is_decided_in_this_method": true, "net_moment_μB_per_formula_unit": 0.0, "formation_energy_with_spin_orbit_eV_per_atom": -0.425, "band_gap_with_spin_orbit_eV": 1.32, "dimensions_of_bonding": 3, "is_polar": false, "nearest_neighbours_Å": {"Mn–Te": 2.71, "Ag–Te": 2.78, "In–Te": 2.8}, "neighbours": {"Ag": "4 Te at 2.78 Å [AgTe₄ tetrahedron]", "Mn": "4 Te at 2.71 Å [MnTe₄ tetrahedron]", "In": "4 Te at 2.80 Å [InTe₄ tetrahedron]", "Te": "2 Mn at 2.71 Å, 1 Ag at 2.78 Å and 1 In at 2.80 Å"}, "lowest_mixture_of_other_formulas": [{"formula": "MnTe", "space_group": "P4/nmm", "share_of_atoms": 0.5, "formation_energy_eV_per_atom": -0.568, "structure_is_from": "our own calculations"}, {"formula": "AgInTe2", "space_group": "I-42d", "share_of_atoms": 0.5, "formation_energy_eV_per_atom": -0.325, "structure_is_from": "the Materials Project"}], "energy_above_that_mixture_meV_per_atom": 14}, "structure": {"cell": {"a": 6.384, "c": 12.572}, "sites": [["Ag", "2a", 0, 0, 0], ["Mn", "4d", 0, 0.5, 0.25], ["In", "2b", 0, 0, 0.5], ["Te", "8i", 0.2485, 0.2485, 0.1302]], "relaxed_in": "r²SCAN+rVV10", "before_relaxation": {"source": "a calculated one from the Materials Project", "space_group": "I-42m", "cell": {"a": 6.465, "c": 12.782}, "sites": [["Ag", "2a", 0, 0, 0], ["Mn", "4d", 0, 0.5, 0.25], ["In", "2b", 0, 0, 0.5], ["Te", "8i", 0.2478, 0.2478, 0.1308]]}}, "notes_on_the_results": {"notes": ["Through its 4 Te, Ag shares corners with 8 Mn and 4 In. Through its 4 Te, Mn shares corners with 4 Ag, 4 Mn (Mn–Te–Mn 113°) and 4 In. Through its 4 Te, In shares corners with 4 Ag and 8 Mn.", "The formation energy is relative to fcc Ag, antiferromagnetic δ-Mn (lower in r²SCAN+rVV10 than its usual form), fcc In and trigonal Te.", "The MnTe in the mixture lies 12 meV per atom below its usual form, which is in space group P6_3/mmc (COD 1537607).", "The band gap is indirect, from Γ to the zone-boundary point k = (0, 0, 1). The least direct gap lies at Γ. Here k is in the reciprocal axes of the conventional cell."]}, "run_times": {"relaxation_and_ground_state": ["The learned potential PET-OMat, first guess at the structure, which DFT may not use (8 atoms): 9 s on 4 vCPUs (Intel Xeon).", "r²SCAN+rVV10 single point, 7 runs (8 atoms, spin-polarised): from 15 s (32 k-points) to 35 s (6×6×6 k-mesh) on 4 vCPUs (AMD EPYC), summing to 2.8 min.", "r²SCAN+rVV10 single point, 5 runs (16 atoms, 64 k-points, spin-polarised, light settings): 16 to 21 s each on 16 vCPUs (AMD EPYC), summing to 92 s.", "r²SCAN+rVV10 relaxation (8 atoms, 75 k-points, spin-polarised, 4 steps): 12 s on 16 vCPUs (AMD EPYC).", "r²SCAN+rVV10 relaxation (8 atoms, 32 k-points, spin-polarised, 5 steps): 23 s on 4 vCPUs (AMD EPYC).", "r²SCAN+rVV10 single point with band energies, 2 runs (8 atoms, 147 k-points, spin-polarised): 8 s (bands at 6 k-points) and 17 s (bands at 50 k-points) on 16 vCPUs (AMD EPYC).", "r²SCAN+rVV10 single point with band energies (8 atoms, 3×3×3 k-mesh, bands at 8 k-points, spin-polarised): 14 s on 4 vCPUs (AMD EPYC).", "r²SCAN+rVV10+SOC single point with band energies, 2 runs (8 atoms, 3×3×3 k-mesh): 33 s (bands at 8 k-points) and 2.0 min (with a search for the band edges over many further k-points) on 16 vCPUs (AMD EPYC).", "Together these used 89 vCPU-minutes."]}}